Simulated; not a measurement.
{"formula": "SrFe(TeO3)2", "space_group": "C2/c", "property": "relaxed structure and formation energy", "method": {"name": "r²SCAN+U (U = 2.5 eV on Fe)", "program": "our DFT code", "known_error": "On oxides and halides with a U in our tests, it missed measured formation enthalpies by 0.03 eV per atom and volumes by 1% on average. Its competing phases and elements may have used any of our builds. Put on one zero, their energies agreed within 0.13 meV per atom in nine of ten, but about one magnetic run in fifty ended in another state."}, "notes": ["The values with spin–orbit coupling rest on a further run, with no atom moved and the spins started along c. All the others leave it out. In our tests on six compounds, our DFT code and VASP differed by 0.01 eV per atom on average in the coupling's effect on the formation energy.", "The hull is built from a list of measured and predicted phases of these elements, in the same method. Most of those were relaxed by a learned potential and then loosely by DFT, which in a few left the potential's cell as it was.", "The energies of the metals with a U, and of O₂, F₂ and Cl₂, each have a shift that is fitted to measured formation enthalpies.", "A label such as O1 counts that element's sites, in the structure's order.", "The formation energy is relative to fcc Sr (ferromagnetic in r²SCAN, unlike the real metal; the moments lower that metal by about 8 meV per Sr atom), Fe's fitted energy, trigonal Te and O₂'s fitted energy.", "Our list of phases has no other structure of this formula, so none was compared.", "In our tests on oxides, the gap in r²SCAN with a U missed measured ones by 0.5 eV on average, and was about as often too wide as too narrow.", "r²SCAN+U can choose the wrong magnetic order, or give one to a crystal that really has none."], "caution": "Some of these results are doubtful; see the notes after them.", "structure": {"cell": {"a": 9.093, "b": 12.911, "c": 7.581, "beta": 124.59}, "sites": [["Sr", "4e", 0, 0.0547, 0.25], ["Fe", "4e", 0, 0.7786, 0.25], ["Te", "8f", 0.15, 0.4046, 0.1626], ["O", "8f", 0.0908, 0.1102, 0.6291], ["O", "8f", 0.1548, 0.3346, 0.955], ["O", "8f", 0.1729, 0.4608, 0.587]], "relaxed_in": "r²SCAN+U (U = 2.5 eV on Fe)", "before_relaxation": {"source": "a calculated one from the Alexandria database", "space_group": "C2/c", "cell": {"a": 9.261, "b": 13.4, "c": 7.736, "beta": 124.67}, "sites": [["Sr", "4e", 0, 0.0519, 0.25], ["Fe", "4e", 0, 0.7825, 0.25], ["Te", "8f", 0.1523, 0.4082, 0.1789], ["O", "8f", 0.0897, 0.1061, 0.6289], ["O", "8f", 0.1271, 0.3097, 0.994], ["O", "8f", 0.1749, 0.4738, 0.5587]]}}, "values": {"formation_energy_eV_per_atom": -1.636, "energy_above_hull_meV_per_atom": 172, "band_gap_eV": 2.25, "gap_is_direct": false, "least_direct_gap_eV": 2.28, "density_g_per_cm3": 4.48, "volume_Å3_per_atom": 18.32, "magnetic_order": "antiferromagnetic", "kind_of_order_is_decided_in_this_method": true, "net_moment_μB_per_formula_unit": 0.0, "formation_energy_with_spin_orbit_eV_per_atom": -1.625, "band_gap_with_spin_orbit_eV": 2.25, "dimensions_of_bonding": 3, "is_polar": false, "nearest_neighbours_Å": {"Te–O": 1.84, "Fe–O": 2.01, "Sr–O": 2.5}, "neighbours": {"Sr": "6 O (2 at 2.50, 2 at 2.60 and 2 at 2.63 Å)", "Fe": "6 O (2 at 2.01, 2 at 2.11 and 2 at 2.72 Å)", "Te": "3 O (1 at 1.84, 1 at 1.88 and 1 at 1.96 Å) [TeO₃ trigonal pyramid]", "O1": "1 Te at 1.96 Å, 1 Fe at 2.11 Å (Te–O–Fe 108°) and 2 Sr at 2.60 and 2.63 Å", "O2": "1 Te at 1.84 Å and 2 Fe at 2.01 and 2.72 Å", "O3": "1 Te at 1.88 Å and 1 Sr at 2.50 Å"}, "shortest_distances_of_other_pairs_Å": {"Sr–Fe": 3.56}, "lowest_mixture_of_other_formulas": [{"formula": "SrTe2O5", "space_group": "P2_1/c", "share_of_atoms": 0.5, "formation_energy_eV_per_atom": -1.84, "structure_is_by_analogy": true}, {"formula": "Fe2O3", "space_group": "R-3c", "share_of_atoms": 0.25, "formation_energy_eV_per_atom": -1.703, "structure_is_from": "the Materials Project"}, {"formula": "Sr3Te4O11", "space_group": "P-1", "share_of_atoms": 0.225, "formation_energy_eV_per_atom": -2.053, "structure_is_from": "the Materials Project"}, {"formula": "Te", "share_of_atoms": 0.025}], "energy_above_that_mixture_meV_per_atom": 172}, "notes_on_the_results": {"notes": ["DFT reaches this structure both by itself and after a learned potential has taken the relaxation's first steps. No distortion of lower symmetry was looked for, except any that an order of spins or orbitals brings, so the crystal may be unstable against one.", "The crystal's relaxation moved far from the starting structure.", "Through its 6 O, Sr shares edges with 2 Sr, 1 Fe and 2 Te, and corners with 2 Fe and 2 Te. Through its 6 O, Fe shares edges with 1 Sr, 2 Fe and 2 Te, and corners with 2 Sr and 2 Te. Through its 3 O, Te shares edges with 1 Sr and 1 Fe, and corners with 1 Sr and 1 Fe.", "Occupations of the d shells' natural orbitals, out of 1 for each spin, with U = 2.5 eV on Fe: Fe, majority 1.00, 0.99 × 4 and minority 0.99, 0.10, 0.07, 0.05, 0.04.", "The electrons with a U may settle in several states, and this is the lowest that a search found in this cell.", "The band gap is indirect, from the zone-boundary point k = (0, 0, 0.5) to Γ. The least direct gap lies at the zone-boundary point k = (1, 0, −0.5). Here k is in the reciprocal axes of the conventional cell."]}, "run_times": {"relaxation_and_ground_state": ["The learned potential PET-OMat, first guess at the structure, which DFT may not use (20 atoms): 14 s on 4 vCPUs (AMD EPYC).", "Our DFT code, r²SCAN+U single point, 10 runs (20 atoms, spin-polarised): from 20 s (16 k-points, light settings) to 43 s (3×3×3 k-mesh, light settings) on 4 vCPUs (AMD EPYC), summing to 5.3 min.", "Our DFT code, r²SCAN+U single point, 12 runs (spin-polarised): from 12 s (40 atoms, 12 k-points, light settings) to 46 s (20 atoms, 105 k-points) on 16 vCPUs (AMD EPYC), summing to 4.1 min.", "Our DFT code, r²SCAN+U search for the lowest filling of the orbitals, 3 runs (20 atoms, 8 k-points, spin-polarised, light settings): 2.2 to 3.4 min each on 4 vCPUs (AMD EPYC), summing to 8.8 min.", "Our DFT code, r²SCAN+U relaxation, 2 runs (20 atoms, 3×3×3 k-mesh, spin-polarised): 57 s (12 steps) and 60 s (14 steps) on 16 vCPUs (AMD EPYC).", "Our DFT code, r²SCAN+U single point (20 atoms, 3×3×3 k-mesh, light settings): 16 s on 4 vCPUs (AMD EPYC).", "Our DFT code, r²SCAN+U single point with band energies, 3 runs (20 atoms, spin-polarised): from 16 s (3×3×3 k-mesh, bands at 10 k-points) to 65 s (105 k-points, bands at 70 k-points) on 16 vCPUs (AMD EPYC), summing to 1.9 min.", "Our DFT code, r²SCAN+U+SOC single point with band energies (20 atoms, 3×3×3 k-mesh, bands at 10 k-points): 41 s on 16 vCPUs (AMD EPYC).", "Together these used 3.3 vCPU-hours."]}}